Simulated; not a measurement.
{"material": "Hf0.5Zr0.5O2 with In on 12.5% of the cation sites and compensating vacancies on 3.12% of the O sites, stress-free", "series": ["Hf0.5Zr0.5O2 with 4 X on cation sites and 2 anion vacancies, in a cell of 32 formula units, stress-free: the element X changes", "Hf0.5Zr0.5O2 with 2n In on cation sites and n anion vacancies, in a cell of 32 formula units, stress-free: the number n changes", "Fluorite oxides with 4 In on cation sites and 2 anion vacancies, in a cell of 32 formula units, stress-free: the host changes"], "method": "Plane-wave PAW DFT in our DFT code, with static nuclei, in a neutral periodic cell of 32 formula units, Hf14Zr14In4O62. Structures were searched with the learned potential PET-MAD, which also proposed the steps, and relaxed on r²SCAN+rVV10's forces at the k-point (¼, ¼, ¼). Values in r²SCAN, PBEsol and LDA are each relaxed again in that functional, on its own lattice, and HSE06's are single points on the r²SCAN+rVV10 structures. Energies, gaps and charges are taken on four k-points that include Γ, after a search for lower electronic states, which also tries spin in the main method, and in the others if the gap is narrow. A gap is between the last filled and the first empty level there, a defect's included. The smooth cutoff is centred at 570 eV, or 510 eV in HSE06. The cell's edges are free and its angles held. The polar phase's long axis is a, its polar and spacer layers alternate along b, and its polar axis is c. Space groups are those of the pure oxides. The starting state was tested for a plateau by relaxing its atoms further, towards 0.001 eV/Å, and then its cell if they moved, and any fall of over 0.5 meV per formula unit was kept. The reversed states and any minimum on a route weren't tested so. The cations are in one fixed quasi-random arrangement. Coordinations are Hoppe's effective ones, with their weighted bond lengths. The dopants' and vacancies' sites aren't searched again in the reversed state, so it can differ in energy. Uniform reversal is a climbing elastic band on which the rows of anions along c are held in step, as is the ions' net shift along a and b. The atoms are otherwise free. A barrier is its top over the starting state. That top wasn't tested for a second unstable direction, so a lower way may lie beside it. The polarisation is half the charge that a reversal moves along c, by Berry phases. Those phases, and the images' and the reversed state's energies, are at (¼, ¼, ¼). The steepest slope is the field along c at which the band's own path would run downhill throughout. Nothing is relaxed in a field, so it only estimates the intrinsic coercive field. Real films switch by nuclei and moving walls, at lower fields. The free path holds no atoms, and its barrier depends on the cell's size. It was searched with PET-MAD, on which its way between the saddles rests. The other methods have only the saddle that is highest in the main one.", "known_errors": ["The checks against measurements give mean differences, for r²SCAN+rVV10 unless another method is named. Our marks were set beforehand. A value's is in brackets, and changes between compositions or stresses have to be within 50% of their size, with 80% going the right way.", "The polarisation by the tetragonal route, against spontaneous ones inferred from Y-doped HfO2 films: 12% off on 3 values (mark 20%). This met our marks.", "That polarisation, against √3 times the remanent one of (111) HfO2 films with Ce, Y or Zr: 2.1 times as large on 5 values (mark 20%); the changes are 46% off; 2 of 2 go the right way. This missed our marks. A remanent value counts only the part of a film that is polar and switches.", "The steepest slope of a uniform reversal's energy against its polarisation, on the route where it's least, against the coercive fields along c of (111) HfO2 films with Ce, Y or Zr: 7.7 times as large on 5 values (mark 50%). This missed our marks. Films switch by nuclei and moving walls.", "Barriers have no measured values. Other dopants weren't checked, nor the effects of vacancies or strain.", "VASP's r²SCAN+rVV10 differs by 4% on 22 barriers (of 74 meV per formula unit on average).", "In undoped crystals, on 24 barriers (of 106 meV per formula unit on average), the differences from the RPA are 5% for r²SCAN+rVV10, 7% for r²SCAN, 5% for PBEsol, 9% for LDA and 12% for HSE06.", "The free path is searched twice, the second time harder, and the lower sound one is kept. ", "Our DFT code warns that the Berry phases' mesh is coarse, but 2×2×4 k-points changed 15 polarisations by 0.3% at most.", "Another quasi-random arrangement of the dopants changed 48 uniform barriers by 11% on average, and 37 meV per formula unit at most."], "starting_state": {"r²SCAN+rVV10": {"a_b_c_A": [5.239, 5.057, 5.101], "volume_per_cation_site_A3": 33.78, "by_element": {"In": {"coordination": 6.1, "bond_A": 2.182, "bader_charge_e": 2.0}, "Hf": {"coordination": 6.6, "bond_A": 2.128, "bader_charge_e": 2.73}, "Zr": {"coordination": 6.5, "bond_A": 2.139, "bader_charge_e": 2.68}, "O": {"coordination": 3.4, "bond_A": 2.139, "bader_charge_e": -1.35}}, "mean_anion_shifts_from_fluorite_A": {"tetragonal_along_a": 0.315, "polar_along_c": 0.228, "antipolar_along_c": 0.23}}, "gap_eV": {"r²SCAN+rVV10": 3.67, "HSE06": 4.76}}, "uniform_reversal": {"by the tetragonal structure": {"motion": "The threefold oxygens go back through their fluorite sites, and the same layers end polar.", "barrier_meV_per_formula_unit": {"r²SCAN+rVV10": 30.1, "r²SCAN": 30.6, "PBEsol": 27.6, "HSE06": 29.4}, "polarisation_uC_per_cm2": {"r²SCAN+rVV10": 42.4, "r²SCAN": 40.9, "PBEsol": 42.6, "LDA": 41.5}, "steepest_slope_as_a_field_there_and_back_MV_per_cm": {"r²SCAN+rVV10": [7.1, 6.1], "r²SCAN": [7.0, 6.1], "PBEsol": [6.5, 5.7], "LDA": [6.9, 7.0]}, "reversed_state's_energy_meV_per_formula_unit": {"r²SCAN+rVV10": 9.1, "r²SCAN": 9.2, "PBEsol": 8.6, "LDA": 10.1}, "r²SCAN+rVV10": {"tetragonal_minimum": "a distorted one, in which only 67% of the Hf and Zr that could have eight bonds keep them", "anions'_mean_travel_against_the_cations_A": 0.469, "effective_charge_of_an_anion_over_that_travel_e": -1.96, "images": {"charge_switched_uC_per_cm2": [0.0, 4.5, 10.5, 15.9, 19.6, 28.2, 34.4, 43.4, 52.8, 60.8, 70.3, 78.1, 84.7], "energy_meV_per_formula_unit": [0.0, 2.7, 10.7, 17.7, 19.2, 12.0, 7.2, 13.5, 25.5, 30.1, 23.8, 14.0, 9.1], "largest_force_left_eV_per_A": 0.07}}, "top": {"r²SCAN+rVV10": {"a_b_c_A": [5.205, 5.085, 5.092], "volume_per_cation_site_A3": 33.7, "by_element": {"In": {"coordination": 5.9, "bond_A": 2.173, "bader_charge_e": 2.0}, "Hf": {"coordination": 6.4, "bond_A": 2.124, "bader_charge_e": 2.73}, "Zr": {"coordination": 6.5, "bond_A": 2.143, "bader_charge_e": 2.69}, "O": {"coordination": 3.3, "bond_A": 2.138, "bader_charge_e": -1.35}}, "mean_anion_shifts_from_fluorite_A": {"tetragonal_along_a": 0.275, "polar_along_c": -0.105, "antipolar_along_c": -0.089}}, "gap_eV": {"r²SCAN+rVV10": 3.88, "HSE06": 4.96}}}, "with the layers changing roles": {"motion": "The spacer layers turn polar as the polar ones turn into spacers. Halfway is the Pbcn structure, or the tetragonal one where the antipolar shift vanishes.", "barrier_meV_per_formula_unit": {"r²SCAN+rVV10": 44.1, "r²SCAN": 41.8, "PBEsol": 42.3, "LDA": 44.9, "HSE06": 40.8}, "polarisation_uC_per_cm2": {"r²SCAN+rVV10": 42.1, "r²SCAN": 40.4, "PBEsol": 42.5, "LDA": 41.5}, "steepest_slope_as_a_field_there_and_back_MV_per_cm": {"r²SCAN+rVV10": [6.6, 4.9], "r²SCAN": [6.7, 4.5], "PBEsol": [6.2, 4.4], "LDA": [7.6, 4.2]}, "reversed_state's_energy_meV_per_formula_unit": {"r²SCAN+rVV10": 31.1, "r²SCAN": 29.9, "PBEsol": 32.2}, "antipolar_shift_near_halfway_A": {"r²SCAN+rVV10": 0.03, "r²SCAN": 0.03, "PBEsol": 0.03, "LDA": 0.02}, "r²SCAN+rVV10": {"anions'_mean_travel_against_the_cations_A": 0.469, "effective_charge_of_an_anion_over_that_travel_e": -1.96, "images": {"charge_switched_uC_per_cm2": [0.0, 3.8, 8.4, 13.4, 18.8, 25.2, 32.4, 44.0, 50.8, 57.8, 65.2, 69.2, 74.0, 79.4, 84.3], "energy_meV_per_formula_unit": [0.0, 1.3, 5.1, 11.8, 18.3, 21.9, 21.1, 34.1, 40.7, 44.1, 43.3, 39.2, 33.8, 31.1], "largest_force_left_eV_per_A": 0.06}}, "top": {"r²SCAN+rVV10": {"a_b_c_A": [5.233, 5.089, 5.09], "volume_per_cation_site_A3": 33.89, "by_element": {"In": {"coordination": 5.8, "bond_A": 2.165, "bader_charge_e": 2.0}, "Hf": {"coordination": 6.2, "bond_A": 2.113, "bader_charge_e": 2.73}, "Zr": {"coordination": 6.4, "bond_A": 2.142, "bader_charge_e": 2.69}, "O": {"coordination": 3.3, "bond_A": 2.134, "bader_charge_e": -1.35}}, "mean_anion_shifts_from_fluorite_A": {"tetragonal_along_a": 0.297, "polar_along_c": -0.128, "antipolar_along_c": 0.139}}, "gap_eV": {"r²SCAN+rVV10": 3.86, "HSE06": 4.96}}}, "across the cation planes": {"motion": "The threefold oxygens go on through a plane of cations, by the Pbcm structure. That moves charge the opposite way to the other two routes.", "barrier_meV_per_formula_unit": {"r²SCAN+rVV10": 175.4, "r²SCAN": 182.0, "PBEsol": 172.0, "LDA": 175.3, "HSE06": 197.9}, "polarisation_uC_per_cm2": {"r²SCAN+rVV10": 71.2, "r²SCAN": 71.9, "PBEsol": 71.0, "LDA": 74.8}, "steepest_slope_as_a_field_there_and_back_MV_per_cm": {"r²SCAN+rVV10": [19.0, 19.5], "r²SCAN": [19.3, 20.8], "PBEsol": [18.9, 19.6], "LDA": [18.8, 20.0]}, "reversed_state's_energy_meV_per_formula_unit": {"r²SCAN+rVV10": 20.2, "r²SCAN": 19.5, "PBEsol": 19.4, "LDA": 22.2}, "r²SCAN+rVV10": {"anions'_mean_travel_against_the_cations_A": 0.77, "effective_charge_of_an_anion_over_that_travel_e": -2.01, "images": {"charge_switched_uC_per_cm2": [0.0, 8.5, 20.4, 35.7, 53.6, 73.6, 91.3, 108.4, 122.9, 134.4, 142.5], "energy_meV_per_formula_unit": [0.0, 7.8, 44.3, 103.3, 153.9, 175.1, 158.4, 115.5, 60.4, 26.6, 20.2], "largest_force_left_eV_per_A": 0.05}}, "top": {"r²SCAN+rVV10": {"a_b_c_A": [5.27, 5.022, 5.041], "volume_per_cation_site_A3": 33.35, "by_element": {"In": {"coordination": 5.6, "bond_A": 2.154, "bader_charge_e": 1.99}, "Hf": {"coordination": 6.1, "bond_A": 2.106, "bader_charge_e": 2.71}, "Zr": {"coordination": 6.1, "bond_A": 2.129, "bader_charge_e": 2.67}, "O": {"coordination": 3.1, "bond_A": 2.111, "bader_charge_e": -1.34}}, "mean_anion_shifts_from_fluorite_A": {"tetragonal_along_a": 0.323, "polar_along_c": 0.622, "antipolar_along_c": 0.621}}, "gap_eV": {"r²SCAN+rVV10": 3.19, "HSE06": 4.21}}}}, "easiest_uniform_route": {"r²SCAN+rVV10": "by the tetragonal structure", "r²SCAN": "by the tetragonal structure", "PBEsol": "by the tetragonal structure", "HSE06": "by the tetragonal structure"}, "lowest_free_path_found": {"search": "PET-MAD relaxed 14 paths, towards 3 reversed states. The one that was kept, by its r²SCAN+rVV10 top, began as the route by the tetragonal structure, taken as a moving front. It has 3 high summits in PET-MAD, of which r²SCAN+rVV10 refined 1.", "barrier_meV_per_formula_unit": {"r²SCAN+rVV10": 24.9, "r²SCAN": 25.4, "PBEsol": 22.0, "LDA": 19.5, "HSE06": 23.3}, "r²SCAN+rVV10": {"barrier_eV_per_cell": 0.8, "barrier_over_the_lowest_uniform_one": 0.83, "rows_of_oxygen_at_the_top": {"under a fifth of the way": 0, "on their way": 8, "over four fifths of the way": 0}}, "top": {"r²SCAN+rVV10": {"a_b_c_A": [5.208, 5.086, 5.09], "volume_per_cation_site_A3": 33.7, "by_element": {"In": {"coordination": 5.9, "bond_A": 2.171, "bader_charge_e": 2.0}, "Hf": {"coordination": 6.5, "bond_A": 2.13, "bader_charge_e": 2.73}, "Zr": {"coordination": 6.4, "bond_A": 2.139, "bader_charge_e": 2.69}, "O": {"coordination": 3.3, "bond_A": 2.14, "bader_charge_e": -1.35}}, "mean_anion_shifts_from_fluorite_A": {"tetragonal_along_a": 0.276, "polar_along_c": -0.094, "antipolar_along_c": -0.1}}, "gap_eV": {"r²SCAN+rVV10": 3.95, "HSE06": 5.03}}}, "changes": {"from": "Hf0.5Zr0.5O2, stress-free", "the barrier to uniform reversal by the tetragonal structure, in meV per formula unit": {"r²SCAN+rVV10": -32.1, "r²SCAN": -30.5, "PBEsol": -31.6, "HSE06": -30.0, "methods_agree_on_the_sign": "yes"}, "the barrier to uniform reversal with the layers changing roles, in meV per formula unit": "Not compared, as the two cases' bands pass by different structures halfway.", "the barrier to uniform reversal across the cation planes, in meV per formula unit": {"r²SCAN+rVV10": 27.2, "r²SCAN": 20.2, "PBEsol": 19.6, "LDA": 27.0, "HSE06": 16.4, "methods_agree_on_the_sign": "yes"}, "the barrier on the lowest free path found, in meV per formula unit": {"methods_agree_on_the_sign": "yes", "note": "The two paths lead to different reversed states, by different routes, which the methods can rank differently."}, "the polarisation that reverses by the tetragonal structure, in μC/cm²": {"r²SCAN+rVV10": -11.4, "r²SCAN": -11.1, "PBEsol": -11.9, "LDA": -15.2, "methods_agree_on_the_sign": "yes"}, "the polarisation that reverses across the cation planes, in μC/cm²": {"r²SCAN+rVV10": 3.9, "r²SCAN": 3.4, "PBEsol": 4.0, "LDA": 8.1, "methods_agree_on_the_sign": "yes"}}, "r²SCAN+rVV10_structure_at_the_top_by_the_tetragonal_structure": {"cell_A": [[10.411, 0.0, 0.0], [0.0, 10.17, 0.0], [0.0, 0.0, 10.184]], "fractional_positions": {"In": "0.9928 0.9976 0.0276; 0.2642 0.5171 0.2874; 0.5039 0.5005 0.5236; 0.5086 0.7450 0.7508", "Hf": "0.9968 0.0062 0.5169; 0.0000 0.2555 0.7658; 0.9894 0.5040 0.5202; 0.0063 0.7445 0.2757; 0.2391 0.2581 0.5158; 0.2394 0.7414 0.5317; 0.5114 0.2483 0.2850; 0.4923 0.2521 0.7647; 0.5189 0.5140 0.0096; 0.5117 0.7452 0.2702; 0.7579 0.0077 0.7665; 0.7392 0.2487 0.0234; 0.7440 0.2435 0.5298; 0.7379 0.7651 0.0121", "Zr": "0.0073 0.2524 0.2642; 0.9898 0.5063 0.0330; 0.0106 0.7419 0.7837; 0.2556 0.0033 0.2717; 0.2343 0.0002 0.7545; 0.2329 0.2266 0.0027; 0.2628 0.5061 0.7771; 0.2421 0.7370 0.0333; 0.4985 0.0205 0.0319; 0.4880 0.0065 0.5204; 0.7611 0.0049 0.2737; 0.7524 0.5043 0.2736; 0.7617 0.5099 0.7733; 0.7479 0.7512 0.5182", "O": "0.1438 0.1125 0.1418; 0.1038 0.1241 0.3888; 0.1383 0.1230 0.6343; 0.0947 0.1132 0.8872; 0.1057 0.3562 0.1101; 0.1556 0.3683 0.3721; 0.0876 0.3630 0.6159; 0.1672 0.3430 0.8529; 0.1391 0.6126 0.1586; 0.1023 0.6317 0.4131; 0.1430 0.6180 0.6593; 0.1137 0.6083 0.9066; 0.0965 0.8549 0.1360; 0.1661 0.8760 0.3933; 0.0892 0.8713 0.6389; 0.1742 0.8486 0.8747; 0.3899 0.1649 0.1411; 0.3541 0.1382 0.3976; 0.3864 0.1270 0.6507; 0.3484 0.0858 0.8982; 0.4047 0.3893 0.3743; 0.3451 0.3725 0.6424; 0.4022 0.3760 0.9073; 0.3963 0.6124 0.1423; 0.3569 0.6704 0.3892; 0.3854 0.6223 0.6402; 0.3672 0.6415 0.8941; 0.3409 0.8970 0.1013; 0.4262 0.9119 0.3480; 0.3445 0.8811 0.6338; 0.6387 0.1201 0.1507; 0.6104 0.1150 0.4021; 0.6355 0.1193 0.6515; 0.5899 0.1526 0.9077; 0.5794 0.3742 0.1447; 0.6625 0.3576 0.3874; 0.6005 0.3647 0.6493; 0.6635 0.3966 0.9065; 0.6509 0.6254 0.1368; 0.6064 0.6124 0.3863; 0.6546 0.6196 0.6402; 0.6167 0.6379 0.8893; 0.5845 0.8615 0.1159; 0.6688 0.8508 0.3589; 0.5902 0.8617 0.6043; 0.6289 0.8951 0.8750; 0.8872 0.1405 0.1352; 0.8570 0.1370 0.3905; 0.8929 0.1342 0.6353; 0.8376 0.1548 0.8746; 0.8413 0.3886 0.1271; 0.9108 0.3925 0.3718; 0.8438 0.3867 0.6290; 0.9200 0.3999 0.8730; 0.8942 0.6348 0.1524; 0.8553 0.6302 0.3967; 0.9003 0.6368 0.6474; 0.8617 0.6395 0.9012; 0.8376 0.8869 0.1314; 0.9135 0.8880 0.3789; 0.8377 0.8962 0.6228; 0.8949 0.8877 0.8775"}}, "run_times": ["tighter r²SCAN+rVV10 relaxations of the phases in our DFT code, 12 runs (94 atoms): 62 to 284 s each on 8 vCPUs (AMD EPYC, Intel Xeon).", "one route's r²SCAN+rVV10 relaxations and elastic bands in our DFT code, with starts and steps from PET-MAD, 4 runs (94 atoms): 935 to 1,400 s each on 8 vCPUs (AMD EPYC, Intel Xeon).", "a search for paths with PET-MAD, and its r²SCAN+rVV10 saddles in our DFT code, 2 runs (94 atoms): 1,232 to 1,907 s each on 16 vCPUs (AMD EPYC, Intel Xeon).", "r²SCAN+rVV10 single points in our DFT code, with a search for lower electronic states and Bader charges (94 atoms): 1,950 s on 8 vCPUs (Intel Xeon).", "the phases, bands and saddle relaxed again in r²SCAN, in our DFT code, with steps from PET-MAD (94 atoms): 1,530 s on 8 vCPUs (Intel Xeon).", "tighter r²SCAN relaxations of the phases in our DFT code (94 atoms): 296 s on 8 vCPUs (AMD EPYC).", "r²SCAN single points in our DFT code, with a search for lower electronic states (94 atoms): 1,639 s on 8 vCPUs (Intel Xeon).", "the phases, bands and saddle relaxed again in PBEsol, in our DFT code, with steps from PET-MAD (94 atoms): 1,546 s on 8 vCPUs (Intel Xeon).", "tighter PBEsol relaxations of the phases in our DFT code (94 atoms): 230 s on 8 vCPUs (AMD EPYC).", "PBEsol single points in our DFT code, with a search for lower electronic states (94 atoms): 166 s on 8 vCPUs (AMD EPYC).", "the phases, bands and saddle relaxed again in LDA, in our DFT code, with steps from PET-MAD (94 atoms): 1,451 s on 8 vCPUs (Intel Xeon).", "tighter LDA relaxations of the phases in our DFT code (94 atoms): 331 s on 8 vCPUs (Intel Xeon).", "LDA single points in our DFT code, with a search for lower electronic states (94 atoms): 252 s on 8 vCPUs (Intel Xeon).", "HSE06 single points in our DFT code, with a search for lower electronic states (94 atoms): 2,913 s on 16 vCPUs (AMD EPYC).", "r²SCAN+rVV10 single points in our DFT code, with a search for lower electronic states and Berry phases (94 atoms): 2,935 s on 16 vCPUs (Intel Xeon).", "r²SCAN single points in our DFT code, with a search for lower electronic states and Berry phases (94 atoms): 1,611 s on 8 vCPUs (Intel Xeon).", "PBEsol single points in our DFT code, with a search for lower electronic states and Berry phases (94 atoms): 1,093 s on 8 vCPUs (Intel Xeon).", "LDA single points in our DFT code, with a search for lower electronic states and Berry phases (94 atoms): 613 s on 8 vCPUs (Intel Xeon).", "r²SCAN+rVV10 single points in our DFT code, with a search for lower electronic states, 2 runs (94 atoms): 188 to 735 s each on 16 vCPUs (Intel Xeon)."]}